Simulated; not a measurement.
{"formula": "La2AcGaN4", "space_group": "Cmcm", "property": "orbital make-up of the electronic states", "method": {"name": "r²SCAN, with Löwdin's projections of the states", "program": "our DFT code", "known_error": "In our tests on 61 crystals, our DFT code and VASP agreed within 0.05 eV on a centre and 1 point on a share nine times in ten, but another choice of orbitals often changes a share by 10 to 60% of itself, and typically moves a centre by 0.1 eV, or by 0.3 for an early metal's d and 0.7 for a metal's p."}, "notes": ["Our DFT code projects the states on free atoms' orbitals, made orthogonal by Löwdin's method, and our own script averages over energy, so counts and shares are approximate.", "A shell's centre is the mean energy of the middle 80% of its filled states, over all its element's atoms, and its marks are the means around their 10% and 90% points. Its count includes its share of the bonds, so a formally empty shell has one too.", "What a shell has below the lowest energy that is counted, as in the 2s bands of N, O and F, is left out, so its count can be short.", "Energies are from the valence-band top, and states are counted down to −12 eV, or −17 for Ga 4s. A shell may have gaps between its marks, so its centre is a mean and needn't be a level. Weight in a distant band can pull a mark far out, and the centre too.", "The shares of the highest filled and the lowest empty state are means over any states that are degenerate with them. Those within 0.3 eV can differ, since a flatter band nearby can outweigh that state.", "The rest of the states lies in shells that aren't named, such as most elements' outer s, or in no orbital, as between the atoms. Most metals' empty p shells aren't projected on, so their neighbours' counts and shares take in part of that weight.", "The d shells of La and Ac are wide enough to take in part of the neighbours' states, so their weight in the filled states can be too high.", "The f shell of La is empty in the free atom, so its count is mixed in from other states, and its weight in the filled states depends much on the projection.", "The f shell of Ac is empty in the free atom, so its count is mixed in from other states, and its weight in the filled states depends much on the projection.", "The values leave out spin–orbit coupling."], "values": {"filled_shells": {"La 5d": {"electrons_per_atom": 1.5, "centre_eV": -2.05, "lower_mark_eV": -6.6, "upper_mark_eV": -0.7}, "La 4f": {"electrons_per_atom": 0.2, "centre_eV": -1.17, "lower_mark_eV": -4.9, "upper_mark_eV": -0.3}, "Ga 4s": {"electrons_per_atom": 0.8, "centre_eV": -7.66, "lower_mark_eV": -15.9, "upper_mark_eV": -4.7}, "Ga 4p": {"electrons_per_atom": 1.0, "centre_eV": -3.1, "lower_mark_eV": -8.5, "upper_mark_eV": -1.8}, "Ac 6d": {"electrons_per_atom": 1.3, "centre_eV": -2.12, "lower_mark_eV": -5.5, "upper_mark_eV": -0.8}, "Ac 5f": {"electrons_per_atom": 0.4, "centre_eV": -2.11, "lower_mark_eV": -7.5, "upper_mark_eV": -0.6}, "N 2p": {"electrons_per_atom": 4.0, "centre_eV": -1.66, "lower_mark_eV": -3.6, "upper_mark_eV": -0.4}}, "shares_within_0.3_eV_of_the_valence_band_top_percent": {"N 2p": 76, "La 5d": 8, "La 4f": 3, "Ac 6d": 3, "Ac 5f": 1, "the rest": 9}, "shares_within_0.3_eV_of_the_conduction_band_bottom_percent": {"La 5d": 45, "Ac 6d": 35, "N 2p": 7, "Ga 4p": 6, "Ga 4s": 2, "La 4f": 1, "Ac 5f": 1, "the rest": 3}, "shares_of_the_highest_filled_state_percent": {"N 2p": 81, "La 4f": 5, "La 5d": 5, "Ac 6d": 1, "the rest": 8}, "shares_of_the_lowest_empty_state_percent": {"La 5d": 47, "Ac 6d": 38, "Ga 4p": 6, "N 2p": 4, "Ga 4s": 2, "the rest": 3}}, "structure": {"cell": {"a": 3.635, "b": 12.2, "c": 12.452}, "sites": [["La", "8f", 0, 0.369, 0.0455], ["Ga", "4c", 0, 0.8278, 0.25], ["Ac", "4c", 0, 0.1014, 0.25], ["N", "4a", 0, 0, 0], ["N", "4c", 0, 0.4269, 0.25], ["N", "8f", 0, 0.2702, 0.629]], "relaxed_in": "r²SCAN", "starting_structure": "a calculated one from the Alexandria database"}, "ground_state": {"method": "r²SCAN", "program": "our DFT code", "energy_above_hull_meV_per_atom": 58, "magnetic_order": "none"}, "notes_on_the_results": {"notes": ["The remaining notes are on the crystal's structure and ground state.", "At its size, the gap in r²SCAN is typically 20 to 40% too narrow, by our tests, and can be under half the real one."]}, "run_times": {"this_property": ["Our DFT code, r²SCAN single point with density of states (16 atoms, 243 k-points, 1,280-point k-mesh for the density of states): 74 s on 16 vCPUs (Intel Xeon)."]}}